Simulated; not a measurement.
{"formula": "Zr5CuIn3", "space_group": "P-62m", "property": "Raman spectrum", "method": {"name": "harmonic modes at Γ, from force constants by displacements in r²SCAN", "program": "The DFT code, with our own scripts for the modes and their symmetries", "known_error": "In our tests on 8 metals, half of 23 measured Raman lines were met within 2.1%, but three were 13 to 15% off."}, "notes": ["The lines' areas aren't calculated.", "Scattering by magnons is left out.", "The k-points can move a metal's low modes far: in our tests a denser mesh raised one by half in one metal, and made a large imaginary one real in another."], "caution": "Some of these results are doubtful; see the notes after them.", "values": {"lines_allowed_by_symmetry": 23, "strongest_line_cm-1": null, "strongest_line_percent_of_area": null, "strongest_line_efficiency_1e-9_per_cm_per_sr": null, "total_efficiency_1e-9_per_cm_per_sr": null, "lines": [{"frequency_cm-1": 27, "symmetry": "E″", "kinetic_energy_and_motion": "Zr 45%, In 33%, Cu 22%"}, {"frequency_cm-1": 43, "symmetry": "E″", "kinetic_energy_and_motion": "In 46%, Zr 41%"}, {"frequency_cm-1": 51, "symmetry": "E′", "kinetic_energy_and_motion": "Cu 54%, Zr 38%"}, {"frequency_cm-1": 59, "symmetry": "A1′", "kinetic_energy_and_motion": "Zr 43%, Cu 39%, In 18%"}, {"frequency_cm-1": 76, "symmetry": "E′", "kinetic_energy_and_motion": "In 55%, Zr 45%"}, {"frequency_cm-1": 94, "symmetry": "A1′", "kinetic_energy_and_motion": "In 56%, Zr 44%"}, {"frequency_cm-1": 104, "symmetry": "E′", "kinetic_energy_and_motion": "In 51%, Zr 49%"}, {"frequency_cm-1": 106, "symmetry": "E″", "kinetic_energy_and_motion": "In 49%, Cu 49%"}, {"frequency_cm-1": 111, "symmetry": "E′", "kinetic_energy_and_motion": "Zr 63%, In 37%"}, {"frequency_cm-1": 128, "symmetry": "E″", "kinetic_energy_and_motion": "Zr 93%"}, {"frequency_cm-1": 128, "symmetry": "A1′", "kinetic_energy_and_motion": "In 61%, Cu 36%"}, {"frequency_cm-1": 130, "symmetry": "E′", "kinetic_energy_and_motion": "Zr 81%"}, {"frequency_cm-1": 150, "symmetry": "E″", "kinetic_energy_and_motion": "Zr 100%"}, {"frequency_cm-1": 159, "symmetry": "E″", "kinetic_energy_and_motion": "Zr 57%, In 28%"}, {"frequency_cm-1": 165, "symmetry": "E′", "kinetic_energy_and_motion": "Zr 62%, In 28%"}, {"frequency_cm-1": 167, "symmetry": "E′", "kinetic_energy_and_motion": "In 54%, Zr 45%"}, {"frequency_cm-1": 169, "symmetry": "A1′", "kinetic_energy_and_motion": "Zr 53%, In 41%"}, {"frequency_cm-1": 174, "symmetry": "E″", "kinetic_energy_and_motion": "Zr 62%, In 37%"}, {"frequency_cm-1": 176, "symmetry": "E′", "kinetic_energy_and_motion": "Zr 58%, In 22%, Cu 20%"}, {"frequency_cm-1": 184, "symmetry": "A1′", "kinetic_energy_and_motion": "Zr 95%"}, {"frequency_cm-1": 190, "symmetry": "E′", "kinetic_energy_and_motion": "Zr 54%, In 44%"}, {"frequency_cm-1": 191, "symmetry": "E′", "kinetic_energy_and_motion": "Zr 53%, In 47%"}, {"frequency_cm-1": 192, "symmetry": "A1′", "kinetic_energy_and_motion": "Zr 62%, In 19%, Cu 19%"}], "optical_modes_by_where_symmetry_allows_them": {"Raman": "6A1′ + 7E″", "infrared": "5A2″", "Raman and infrared": "10E′", "neither Raman nor infrared": "A1″ + 5A2′"}}, "structure": {"cell": {"a": 8.688, "c": 5.911}, "sites": [["Zr", "3f", 0.257, 0, 0], ["Zr", "3g", 0.7291, 0, 0.5], ["Zr", "4h", "1/3", "2/3", 0.249], ["Cu", "2e", 0, 0, 0.2776], ["In", "3f", 0.6139, 0, 0], ["In", "3g", 0.38, 0, 0.5]], "relaxed_in": "r²SCAN", "starting_structure": "a calculated one from the Materials Project"}, "ground_state": {"method": "r²SCAN", "program": "dft", "energy_above_hull_meV_per_atom": 36, "magnetic_order": "antiferromagnetic"}, "notes_on_the_results": {"notes": ["In r²SCAN the crystal has no gap, so any laser would be in resonance.", "Its harmonic spectrum, by frozen waves, has a mode of 54i cm⁻¹ at M, so the crystal may distort at 0 K, and all of this is for the undistorted structure. r²SCAN can invent an imaginary mode in a magnetic metal: in our test it gave a stable ferromagnet (hcp Co) a large one, in two programs.", "The remaining notes are on the crystal's structure and ground state.", "The crystal's relaxation began in space group P6_3/mcm with 18 atoms in the primitive cell, and didn't keep that symmetry.", "Only some starts reach its moments, and DFT often gives such a metal moments that the real one lacks, so this one's may not be real."]}, "run_times": {"this_property": ["r²SCAN finite-difference Γ-point phonons with their ground state (36 atoms, 180 k-points, spin-polarised): 17 h on 16 vCPUs (AMD EPYC)."]}}